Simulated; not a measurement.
{"formula": "Y2InSe", "space_group": "R-3m", "property": "relaxed structure and formation energy", "method": {"name": "r²SCAN+rVV10", "program": "dft"}, "notes": ["A learned potential took the relaxation's first steps, and DFT finished it. No distortion of lower symmetry was looked for, except any that an order of spins or orbitals brings, so the crystal may be unstable against one.", "The hull is built from a list of measured and predicted phases of these elements, in the same method. Most of those were relaxed by a learned potential and then loosely by DFT, which in a few left the potential's cell as it was.", "In our tests the cohesive energies of 22 transition metals missed by 0.4 eV per atom on average, and a compound carries its elements' errors in proportion.", "The states at the Fermi level are averaged over about 0.1 eV.", "The formation energy is relative to hcp Y (ferromagnetic in r²SCAN+rVV10, unlike the real metal; the moments lower that metal by about 40 meV per Y atom), fcc In and trigonal Se."], "structure": {"cell": {"a": 3.96, "c": 23.247}, "sites": [["Y", "6c", 0, 0, 0.2418], ["In", "3a", 0, 0, 0], ["Se", "3b", 0, 0, 0.5]], "relaxed_in": "r²SCAN+rVV10", "before_relaxation": {"source": "a calculated one from the Alexandria database", "space_group": "R-3m", "cell": {"a": 3.929, "c": 24.056}, "sites": [["Y", "6c", 0, 0, 0.2399], ["In", "3a", 0, 0, 0], ["Se", "3b", 0, 0, 0.5]]}}, "values": {"formation_energy_eV_per_atom": -1.31, "energy_above_hull_meV_per_atom": 42, "cohesive_energy_eV_per_atom": 4.82, "band_gap_eV": 0.0, "states_at_fermi_level_per_eV_per_atom": 0.42, "unenhanced_sommerfeld_coefficient_mJ_per_K2_per_mol_of_atoms": 1.0, "density_g_per_cm3": 5.86, "volume_Å3_per_atom": 26.3, "magnetic_order": "none", "dimensions_of_bonding": 3, "is_polar": false, "nearest_neighbours_Å": {"Y–Se": 2.88, "Y–In": 3.12}, "neighbours": {"Y": "3 Se at 2.88 Å and 3 In at 3.12 Å", "In": "6 Y at 3.12 Å [octahedron, angles 79 to 101°]", "Se": "6 Y at 2.88 Å [SeY₆ octahedron, angles 87 to 93°]"}, "shortest_distances_of_other_pairs_Å": {"Y–Y": 3.96, "In–In": 3.96}, "lowest_mixture_of_other_formulas": [{"formula": "Y4InSe3", "space_group": "I4/mmm", "share_of_atoms": 0.667, "formation_energy_eV_per_atom": -1.702, "structure_is_from": "Alexandria"}, {"formula": "YIn", "space_group": "P4/mmm", "share_of_atoms": 0.333, "formation_energy_eV_per_atom": -0.627, "structure_is_from": "the Materials Project"}], "energy_above_that_mixture_meV_per_atom": 33}, "notes_on_the_results": {"notes": ["Through its 3 Se, Y shares edges with 3 Y, and corners with 9 Y (Y–Se–Y 87 to 180°). That count leaves out In.", "The crystal lies 42 meV per atom above another structure of this formula, one from Alexandria in space group Cmcm. That structure has a formation energy of −1.352 eV per atom and 25.8 Å³ per atom, and is listed with 8 atoms in its primitive cell. On its own mesh of k-points, that structure's gap is zero in r²SCAN+rVV10.", "The YIn in the mixture lies 8 meV per atom below a measured form, which is in space group Pm-3m (COD 1539397).", "No lower state came from starting with parallel spins."], "on_the_method": {"known_error": "On compounds with a large volume per atom in our tests, it missed measured formation enthalpies by 0.06 eV per atom and volumes by 1.7% on average. Its competing phases and elements may have used any of our builds. Put on one zero, their energies agreed within 0.13 meV per atom in nine of ten, but about one magnetic run in fifty ended in another state."}}, "run_times": {"relaxation_and_ground_state": ["The learned potential PET-MAD, first guess at the structure, which DFT may not use (4 atoms): 12 s on 4 vCPUs (Intel Xeon).", "r²SCAN+rVV10 single point, 4 runs (4 atoms): from 6 s (392 k-points, light settings) to 9 s (392 k-points, spin-polarised, light settings) on 4 vCPUs (AMD EPYC), summing to 30 s.", "r²SCAN+rVV10 relaxation (4 atoms, 432 k-points, 4 steps): 8 s on 4 vCPUs (AMD EPYC).", "r²SCAN+rVV10 relaxation (4 atoms, 2,646 k-points, 5 steps): 14 s on 16 vCPUs (AMD EPYC).", "r²SCAN+rVV10 single point with band energies (4 atoms, 400 k-points, bands at 276 k-points): 14 s on 4 vCPUs (AMD EPYC).", "Together these used 8.0 vCPU-minutes."]}}